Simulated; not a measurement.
{"formula": "SrTeSe2", "space_group": "Pm", "property": "electric field gradients and quadrupole couplings", "method": {"name": "r²SCAN+rVV10", "program": "dft", "known_error": "In our tests on 74 crystals, 83 quadrupole couplings of various elements lay typically 10% from the measured ones, and within 25% four times in five, though small ones can be far off."}, "notes": ["The gradients are for atoms at rest. Vzz is the tensor's principal value of largest size. A coupling is the size of eQVzz/h, for the isotope's tabulated quadrupole moment Q (Stone, IAEA, INDC(NDS)-0833, 2021). A site's number counts its element's sites in the structure's order.", "Spin–orbit coupling is left out, which can move the gradients at and beside Te. In our tests it moved some heavy elements' by next to nothing, and Bi's in Bi₂Se₃ by over half.", "The remaining notes are on the crystal's structure and ground state.", "Without spin–orbit coupling, a narrow gap in r²SCAN+rVV10 of a compound of Sb, Te, Hg or Tl can be too wide as well as too narrow.", "With spin–orbit coupling a gap in r²SCAN+rVV10 is usually too narrow, so it needn't be nearer the real one than the gap without."], "structure": {"cell": {"a": 4.434, "b": 7.746, "c": 7.077, "beta": 92.34}, "sites": [["Sr", "1a", 0, 0, 0], ["Sr", "1b", 0.0126, 0.5, 0.3013], ["Te", "1a", 0.2559, 0, 0.4734], ["Te", "1b", 0.3258, 0.5, 0.8731], ["Se", "2c", -0.0094, 0.25, 0.6492], ["Se", "2c", 0.5133, 0.2546, 0.1405]], "relaxed_in": "r²SCAN+rVV10", "starting_structure": "a calculated one from the Alexandria database"}, "values": {"sites": {"Sr1": {"Vzz_1e21_V_per_m2": -2.06, "asymmetry": 0.53, "Vzz_axis": "along b", "isotope": "87Sr", "quadrupole_coupling_size_MHz": 15.2, "highest_NQR_line_MHz": 2.47}, "Sr2": {"Vzz_1e21_V_per_m2": -1.66, "asymmetry": 0.52, "Vzz_axis": "along b", "isotope": "87Sr", "quadrupole_coupling_size_MHz": 12.3, "highest_NQR_line_MHz": 2.0}, "Te1": {"Vzz_1e21_V_per_m2": -96.4, "asymmetry": 0.2}, "Te2": {"Vzz_1e21_V_per_m2": -103, "asymmetry": 0.02}, "Se1": {"Vzz_1e21_V_per_m2": 39.2, "asymmetry": 0.5}, "Se2": {"Vzz_1e21_V_per_m2": 27.5, "asymmetry": 0.11}}}, "ground_state": {"method": "r²SCAN+rVV10", "program": "dft", "energy_above_hull_meV_per_atom": 56, "magnetic_order": "none"}, "run_times": {"this_property": ["r²SCAN+rVV10 single point with electric field gradients (8 atoms, 168 k-points): 42 s on 4 vCPUs (AMD EPYC)."]}}